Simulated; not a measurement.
{"formula": "Pd9Ga2Sb", "space_group": "P4/mmm", "property": "electric field gradients and quadrupole couplings", "method": {"name": "r²SCAN", "program": "our DFT code", "known_error": "In our tests on 74 crystals, 83 quadrupole couplings of various elements lay typically 10% from the measured ones, and within 25% four times in five, though small ones can be far off."}, "notes": ["The gradients are for atoms at rest. Vzz is the tensor's principal value of largest size. A coupling is the size of eQVzz/h, for the isotope's tabulated quadrupole moment Q (Stone, IAEA, INDC(NDS)-0833, 2021). A site's number counts its element's sites in the structure's order.", "Spin–orbit coupling is left out, which can move the gradients at and beside Sb. In our tests it moved some heavy elements' by next to nothing, and Bi's in Bi₂Se₃ by over half."], "caution": "Some of these results are doubtful; see the notes after them.", "values": {"sites": {"Pd1": {"Vzz_1e21_V_per_m2": -9.31, "asymmetry": 0.0, "isotope": "105Pd", "quadrupole_coupling_size_MHz": 149, "highest_NQR_line_MHz": 44.6}, "Pd2": {"Vzz_1e21_V_per_m2": -5.08, "asymmetry": 0.0, "isotope": "105Pd", "quadrupole_coupling_size_MHz": 81.1, "highest_NQR_line_MHz": 24.3}, "Pd3": {"Vzz_1e21_V_per_m2": -5.31, "asymmetry": 0.0, "isotope": "105Pd", "quadrupole_coupling_size_MHz": 84.7, "highest_NQR_line_MHz": 25.4}, "Pd4": {"Vzz_1e21_V_per_m2": -7.27, "asymmetry": 0.07, "isotope": "105Pd", "quadrupole_coupling_size_MHz": 116, "highest_NQR_line_MHz": 34.8}, "Ga": {"Vzz_1e21_V_per_m2": 0.01}, "Sb": {"Vzz_1e21_V_per_m2": 2.52, "asymmetry": 0.0, "Vzz_axis": "along c", "isotope": "121Sb", "quadrupole_coupling_size_MHz": 33.0, "highest_NQR_line_MHz": 9.91}}}, "structure": {"cell": {"a": 3.94, "c": 11.726}, "sites": [["Pd", "1a", 0, 0, 0], ["Pd", "2e", 0, 0.5, 0.5], ["Pd", "2g", 0, 0, 0.3364], ["Pd", "4i", 0, 0.5, 0.1738], ["Ga", "2h", 0.5, 0.5, 0.3411], ["Sb", "1c", 0.5, 0.5, 0]], "relaxed_in": "r²SCAN", "starting_structure": "a calculated one from the Alexandria database"}, "ground_state": {"method": "r²SCAN", "program": "our DFT code", "energy_above_hull_meV_per_atom": 43, "magnetic_order": "none"}, "notes_on_the_results": {"notes": ["By Löwdin's projections, Sb's p orbital along the axis of Vzz holds 1.00 electrons, and the two across it 1.03 each on average. These counts move charge from anions to cations, so they compare only between sites with like neighbours, and to about 0.03 electron. In our tests an imbalance of under 0.2 electron followed the gradient poorly.", "The gradient at Pd1, Pd2, Pd3 and Pd4 is what is left of large parts that cancel. In our repeats of gradients over 0.3 × 10²¹ V/m² that passed our other checks, our DFT code's and VASP's sizes differed by over a quarter at 3 of 36 sites of Pd and 12 of 55 of Pt.", "At Pd1, Pd2, Pd3, Pd4 and Ga, a coarser mesh of k-points may change the gradient by up to a quarter, or by 0.04 × 10²¹ V/m² where it is small.", "At Ga the asymmetry comes out as 0.00, and 69Ga's coupling and highest NQR line as 0.061 and 0.03 MHz. Only Vzz is given as a value, and it shows only that the gradient is near zero, since in a metal so small a one may be mostly the k-mesh's noise."]}, "run_times": {"this_property": ["Our DFT code, r²SCAN single point with electric field gradients (12 atoms, 1,014 k-points): 19 s on 16 vCPUs (Intel Xeon).", "Our DFT code, r²SCAN single point with electric field gradients (12 atoms, 486 k-points): 40 s on 4 vCPUs (Intel Xeon).", "Our DFT code, r²SCAN single point (12 atoms, 486 k-points): 66 s on 4 vCPUs (Intel Xeon).", "Together these used 12 vCPU-minutes."]}}